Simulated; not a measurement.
{"formula": "KZn2(BO3)Cl2", "space_group": "R32", "property": "Seebeck coefficient against doping and temperature", "of": {"carriers": "holes"}, "method": {"name": "Boltzmann equation at a constant relaxation time, on HSE06's bands with spin–orbit coupling, as our own script fitted them to its levels and r²SCAN's", "program": "The DFT code and BoltzTraP2 26.3.1", "known_error": "In our only tests with gaps over 1 eV in r²SCAN, on three oxides and TiCoSb, whose gaps reach 2.2 eV, it fell short of all 14 measured coefficients, typically by a third. Our checks add no k-points between the lines that a note describes, so a value can occasionally be off by several times what they show, above all where many bands cross near an edge, as in a supercell."}, "notes": ["Each mass is that of one parabolic band with as many holes and the same conductivity or Seebeck coefficient.", "While one sign of carrier conducts, the coefficient depends on how the relaxation time changes with energy, and not on its length. The second set of values has scattering in proportion to the density of states, which in doped crystals missed measurements by more, nearly always falling short, and sometimes had the wrong sign.", "The highest power factor is sought among the dopings of 10¹⁷ to 10²¹ per cm³ that give the coefficient the carriers' own sign, and leave the Fermi level within 0.5 eV of the gap.", "Doping only moves the Fermi level in the static crystal's bands, which is crude at 10²¹ per cm³. Phonon drag and polarons are left out, and whether the crystal can be so doped or so heated isn't calculated.", "The remaining notes are on the crystal's structure and ground state.", "The gap in r²SCAN is typically 20 to 30% too narrow, by our tests."], "caution": "Some of these results are doubtful; see the notes after them.", "structure": {"cell": {"a": 4.948, "c": 26.383}, "sites": [["K", "3a", 0, 0, 0], ["Zn", "6c", 0, 0, 0.1944], ["B", "3b", 0, 0, 0.5], ["O", "9e", 0.2774, 0, 0.5], ["Cl", "6c", 0, 0, 0.2798]], "relaxed_in": "r²SCAN", "starting_structure": "a calculated one from the Materials Project"}, "values": {"net_doping_per_cm3": [1e+18, 1e+19, 1e+20, 1e+21], "seebeck_coefficient_microvolt_per_K": {"300 K": [674, 476, 278, 93], "600 K": [735, 537, 338, 142], "900 K": [766, 568, 370, 171]}, "seebeck_coefficient_with_scattering_by_density_of_states_microvolt_per_K": {"300 K": [659, 460, 262, 69], "600 K": [716, 518, 319, 126], "900 K": [749, 551, 352, 155]}, "seebeck_coefficient_by_axis_microvolt_per_K": {"a": {"300 K": [674, 476, 278, 93], "600 K": [734, 536, 337, 141], "900 K": [763, 565, 366, 167]}, "c": {"300 K": [null, null, null, null], "600 K": [null, null, null, null], "900 K": [979, 781, 582, 388]}}, "conductivity_over_relaxation_time_1e18_per_ohm_m_s": {"300 K": [0.013, 0.13, 1.3, 11], "600 K": [0.011, 0.11, 1.1, 9.8], "900 K": [0.009, 0.09, 0.89, 8.1]}, "conductivity_over_relaxation_time_by_axis_1e18_per_ohm_m_s": {"a": {"300 K": [0.019, 0.19, 1.9, 17], "600 K": [0.016, 0.16, 1.6, 15], "900 K": [0.013, 0.13, 1.3, 12]}, "c": {"300 K": [null, null, null, null], "600 K": [null, null, null, null], "900 K": [0.0004, 0.004, 0.041, 0.49]}}, "fermi_level_below_the_valence_band_top_eV": {"300 K": [-0.15, -0.09, -0.03, 0.07], "600 K": [-0.34, -0.23, -0.1, 0.04], "900 K": [-0.56, -0.38, -0.2, 0.0]}, "conductivity_mass_in_electron_masses": {"300 K": [2.2, 2.2, 2.2, 2.5], "600 K": [2.6, 2.6, 2.6, 2.9], "900 K": [3.1, 3.1, 3.2, 3.5]}, "seebeck_mass_in_electron_masses": {"300 K": [4.1, 4.1, 4.0, 3.3], "600 K": [3.2, 3.2, 3.2, 2.8], "900 K": [2.8, 2.8, 2.7, 2.5]}, "highest_power_factor_over_relaxation_time_1e10_W_per_m_K2_s": {"300 K": 13, "600 K": 21, "900 K": 24}, "doping_at_that_power_factor_per_cm3": {"300 K": 4e+20, "600 K": 6e+20, "900 K": 8e+20}, "seebeck_coefficient_at_that_power_factor_microvolt_per_K": {"300 K": 169, "600 K": 181, "900 K": 191}, "gap_of_these_bands_eV": 5.59}, "ground_state": {"method": "r²SCAN", "program": "dft", "energy_above_hull_meV_per_atom": 0, "magnetic_order": "none"}, "notes_on_the_results": {"notes": ["The bands are r²SCAN's, corrected by a fit to HSE06's own levels at 51 k-points. Near the edges the fit misses a point that is left out of it by about 5 meV, on average.", "The bands have a gap of 5.59 eV, against a gap of 4.35 eV in r²SCAN with spin–orbit coupling.", "Within 0.3 eV of their top, the valence bands have maxima at a point near k = (0.33, 0.33, 0.5) (2 valleys). Here k is in the reciprocal axes of the conventional cell. Valleys with a barrier of under 15 meV between them count as one. Where two bands cross, the interpolation can make the crossing look like a valley.", "The sums count the calculated bands' states within 1.2 eV of the band edges, with BoltzTraP2's limit on the Fermi function's argument (fd._FD_XMAX) set to 60. For the second set, our script finds the mean squared velocity at each energy in bins of 0.005 meV, on up to eight randomly shifted k-meshes.", "BoltzTraP2 interpolated the bands from 613 k-points that symmetry leaves distinct, and misses further points near the edges by about 1 meV. The crystal's lattice planes lie up to 8.8 Å apart, so each k-point near a band edge was put on a line of 16 across the zone, at right angles to those planes. As a check, the sums were repeated with lines of half as many, and with a Fourier series that is smoother from one line to the next, each time with other random shifts. That changes the given tables of Seebeck coefficients and conductivities by 1% or less, with a coefficient's size taken as at least 86 μV/K and at most 500. The values along an axis are null wherever it conducts under 2% as well as the best, since the fit's errors of a few meV can exceed the bands' own dispersion along it.", "The values without an axis are for grains of all orientations side by side. It can conduct under 5% as well along c as it does at best, so the coefficient there is of little use."]}, "run_times": {"this_property": ["r²SCAN+SOC single point with band energies, 2 runs (9 atoms, 50 k-points): 12 s (bands at 32 k-points) and 23 s (bands at 111 k-points) on 16 vCPUs (AMD EPYC).", "r²SCAN+SOC single point with band energies, 3 runs (9 atoms, 50 k-points): from 15 s (bands at 6 k-points) to 17 s (bands at 12 k-points) on 4 vCPUs (AMD EPYC), summing to 48 s.", "Gaussian-process model of a hybrid's correction to the bands, 3 runs: 2 to 3 s each on 4 vCPUs (AMD EPYC), summing to 7 s.", "HSE06+SOC single point with band energies, 2 runs (9 atoms, 32 k-points, light settings): 2.1 min (bands at 19 k-points) and 3.1 min (bands at 24 k-points) on 16 vCPUs (AMD EPYC).", "r²SCAN+SOC single point with band energies, 3 runs (9 atoms, 50 k-points, bands at 169 k-points): 75 s to 2.9 min each on 16 vCPUs (Intel Xeon), summing to 6.7 min.", "BoltzTraP2, band interpolation and Boltzmann transport, 3 runs (9 atoms, 20 bands): from 46 s (313 irreducible k-points) to 54 s (613 irreducible k-points) on 4 vCPUs (AMD EPYC), summing to 2.5 min.", "BoltzTraP2, band interpolation and search for valleys (9 atoms, 20 bands, 112 irreducible k-points): 2 s on 4 vCPUs (AMD EPYC).", "Together these used 3.5 vCPU-hours."]}}